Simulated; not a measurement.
{"material": "amorphous Ge₅₀S₂₅Se₂₅", "nominal_atomic_percent": {"Ge": 50.0, "S": 25.0, "Se": 25.0}, "how_its_cells_were_made": "A learned potential (a NEP) cooled 6 melts of about 100 atoms (starting temperature 1200 K) at 0.7 K/ps, under 0.3 GPa, and another, PET-MAD, annealed them. VASP, in r²SCAN+rVV10 without spin, then relaxed each glass's atoms and volume at 0 K. The melts were cooled under a load, which was chosen to bring six trial glasses near their measured densities. So fast a quench leaves more disorder than a real glass has, and the composition may really crystallise or unmix.", "cell": "Number 2 of 6. One cell's values scatter about the glass's.", "atoms_in_the_cell": {"Ge": 50, "S": 25, "Se": 25}, "structure": {"method": "A learned potential's quench, last relaxed in r²SCAN+rVV10 by our DFT code.", "cubic_cell_side_angstrom": 13.537, "positions_angstrom": {"Ge": [[1.85, 7.63, 2.79], [5.85, 8.58, 2.46], [5.22, 11.59, 4.55], [2.76, 4.67, 11.27], [4.14, 3.16, 6.8], [0.97, 3.02, 1.11], [4.34, 5.63, 1.28], [8.34, 5.8, 1.01], [0.84, 12.8, 8.59], [11.22, 0.43, 1.06], [8.56, 2.46, 0.55], [12.04, 8.19, 12.16], [10.69, 2.39, 8.07], [8.48, 9.35, 13.07], [3.2, 5.23, 3.64], [3.5, 1.75, 3.83], [10.6, 8.55, 6.21], [6.59, 9.27, 7.88], [13.48, 10.29, 5.73], [2.04, 4.5, 7.52], [0.63, 2.78, 6.26], [6.6, 11.67, 7.38], [9.74, 7.42, 2.49], [12.18, 6.53, 2.79], [9.22, 4.49, 4.77], [4.78, 7.53, 11.34], [13.28, 12.84, 11.8], [8.85, 5.58, 8.18], [12.3, 4.2, 1.74], [2.7, 13.27, 0.56], [2.38, 8.4, 6.36], [5.71, 0.45, 12.5], [4.1, 9.1, 8.01], [8.32, 2.21, 5.42], [13.27, 11.59, 2.26], [7.29, 0.88, 3.6], [6.93, 7.85, 5.86], [6.15, 12.16, 0.7], [12.27, 6.85, 7.34], [2.23, 8.24, 10.91], [0.23, 2.55, 10.24], [12.04, 1.26, 4.54], [2.04, 6.08, 5.64], [2.07, 6.15, 9.41], [8.94, 2.31, 10.68], [6.79, 0.15, 8.8], [8.1, 12.33, 2.41], [12.82, 5.78, 12.19], [6.55, 2.19, 7.32], [9.64, 9.1, 9.73]], "S": [[6.38, 6.25, 2.34], [7.02, 2.27, 12.22], [11.27, 7.63, 9.92], [8.19, 7.18, 12.68], [13.44, 7.98, 1.6], [10.62, 4.43, 6.75], [4.77, 3.72, 4.63], [8.85, 8.32, 4.61], [2.95, 10.04, 9.68], [1.55, 3.67, 3.32], [7.5, 11.5, 5.36], [9.61, 10.5, 11.45], [6.41, 10.21, 13.07], [12.58, 12.04, 9.86], [2.63, 1.45, 6.17], [0.32, 8.92, 7.48], [5.4, 0.46, 4.83], [11.71, 9.67, 4.58], [3.99, 11.6, 1.28], [8.95, 0.04, 0.55], [13.21, 1.59, 8.23], [0.54, 9.24, 11.93], [10.21, 1.01, 6.22], [5.04, 8.17, 4.72], [8.79, 0.2, 9.73]], "Se": [[1.06, 0.18, 2.21], [4.95, 13.35, 10.29], [3.66, 8.12, 1.13], [11.17, 12.75, 3.24], [1.98, 9.92, 4.48], [4.44, 6.72, 8.94], [6.85, 2.81, 2.25], [4.23, 11.66, 6.93], [4.99, 5.09, 11.93], [13.18, 6.0, 5.04], [7.44, 3.68, 9.11], [7.04, 5.55, 6.42], [12.04, 11.73, 13.52], [10.71, 2.92, 3.09], [12.55, 1.58, 12.03], [11.06, 4.53, 13.24], [2.04, 12.4, 11.99], [7.48, 8.04, 9.69], [2.56, 2.38, 10.54], [3.98, 1.67, 0.25], [12.92, 4.73, 9.94], [9.9, 10.33, 7.69], [9.86, 9.6, 1.45], [13.24, 12.5, 6.35], [1.45, 5.25, 13.29]]}}, "density": {"method": "The volume that VASP's r²SCAN+rVV10 gave after the learned potential's quench.", "known_error": "It was about 4% under the measured density in 32 chalcogenide glasses and films.", "g_per_cm3": 4.29}, "thermal_conductivity": {"method": "Calculated by the harmonic theory of Allen and Feldman, in r²SCAN+rVV10 without spin, by our plane-wave PAW DFT code. That relaxed the cell's atoms again at its volume, to 0.003 eV/Å, and found its force constants by perturbation theory, at 300 eV and Γ. They were interpolated to 4×4×4 wavevectors, with the long-ranged forces of the Born charges. A mode's diffusivity sums its couplings to the others by the heat flux, and we gave that sum's delta function a Gaussian's standard deviation of 0.49 meV, which is four spacings of the lower half of the modes. The modes have Bose–Einstein statistics, and the structure is frozen at every temperature. Anharmonicity, the long free paths of sound waves, any electrons' heat and a film's interfaces are left out.", "known_error": "It usually reads low, and it failed its check on changes. For about 35 chalcogenide glasses and films at room temperature, it gave a median of about 0.75 of the measured value, and 0.6 to 1.15 for eight in ten. Most bulk selenides read about 0.7, as did Ge₂Sb₂Te₅, the best-measured film, while one laboratory's films and two Te-rich glasses mostly read high. It followed the changes among bulk Ge–Ga–Se glasses, but among like tellurides it did worse than assuming none. Other temperatures are unchecked, and many such glasses soften or crystallise below 600 K.", "at_300_k_w_per_m_k": 0.232, "along_x_y_and_z_at_300_k_w_per_m_k": [0.243, 0.211, 0.241], "by_temperature_w_per_m_k": {"100 K": 0.197, "150 K": 0.216, "200 K": 0.225, "250 K": 0.229, "300 K": 0.232, "400 K": 0.234, "500 K": 0.235, "600 K": 0.236}}, "dielectric_response": {"method": "Perturbation theory in r²SCAN+rVV10 by our DFT code, on one shifted k-point, with the ions' part from the harmonic modes at Γ. One soft mode can dominate that part in a cell.", "known_error": "These weren't checked against measurements, and defect levels in a quenched cell's gap can inflate them. In 99 chalcogenide cells the electronic constant was a median 6% above that of a method in VASP, and the static one 9%. In this cell, the program warned that the k-points may be too few for this response.", "electronic_dielectric_constant": 10.3, "static_dielectric_constant": 18.5, "mean_born_charges_e": {"Ge": 2.0, "S": -2.14, "Se": -1.86}}, "run_times": ["r²SCAN+rVV10 relaxation, perturbation theory with a field and Allen–Feldman sums in our DFT code (100 atoms): 730 s on 16 vCPUs (AMD EPYC)."]}